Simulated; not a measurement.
{"formula": "PbSc2Se4", "space_group": "Pnma", "property": "band gap", "method": {"name": "HSE06, without phonons or spin–orbit coupling, but for the values that name the coupling", "program": "dft", "known_error": "In our tests on 56 compounds of Tl, Pb or Bi, HSE06 without spin–orbit coupling missed the measured gap by 0.5 eV on average, and was usually too wide."}, "notes": ["The change that spin–orbit coupling makes to the gap is from HSE06 made self-consistent with it.", "HSE06's band edges weren't searched for again with the coupling, so its gap with that may really be narrower.", "In our tests on 16 gaps under 4 eV, HSE06 with the coupling was 0.2 eV narrower than measured on average, and it can be 1 eV narrower in an ionic crystal.", "Coordinates of k are in the reciprocal axes of the conventional cell."], "caution": "The crystal's structure or ground state is in some doubt; see the notes after the results.", "values": {"band_gap_eV": 1.99, "gap_type": "indirect", "valence_top_at": "Γ", "conduction_bottom_at": "zone-boundary point k = (0, 0.5, 0)", "least_direct_gap_eV": 2.2, "least_direct_gap_at": "Γ", "band_gap_with_spin_orbit_eV": 1.75, "least_direct_gap_with_spin_orbit_eV": 2.05}, "structure": {"cell": {"a": 12.262, "b": 3.907, "c": 14.242}, "sites": [["Pb", "4c", 0.2458, 0.25, 0.1767], ["Sc", "4c", 0.0543, 0.25, 0.388], ["Sc", "4c", 0.0838, 0.25, 0.9072], ["Se", "4c", 0.0914, 0.25, 0.5721], ["Se", "4c", 0.2979, 0.25, 0.843], ["Se", "4c", 0.3766, 0.25, 0.5329], ["Se", "4c", 0.4642, 0.25, 0.2846]], "relaxed_in": "r²SCAN+rVV10", "starting_structure": "a calculated one from the Materials Project"}, "ground_state": {"method": "r²SCAN+rVV10", "program": "dft", "energy_above_hull_meV_per_atom": 5, "band_gap_eV": 1.51, "band_gap_with_spin_orbit_eV": 1.32, "magnetic_order": "none"}, "notes_on_the_results": {"notes": ["The remaining notes are on the crystal's structure and ground state.", "The ground state's band edges weren't searched for again with spin–orbit coupling, so its gap with that may be too wide."]}, "run_times": {"this_property": ["HSE06 single point with band energies (28 atoms, 12 k-points, bands at 4 k-points): 45 s on 32 vCPUs (Intel Xeon).", "HSE06 single point with band energies (28 atoms, 6 k-points, bands at 1 k-point): 27 s on 16 vCPUs (AMD EPYC).", "HSE06+SOC single point with band energies (28 atoms, 6 k-points, bands at 1 k-point): 2.5 min on 32 vCPUs (AMD EPYC).", "Together these used 1.9 vCPU-hours."]}}